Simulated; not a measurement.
{"formula": "LaPdCd2", "space_group": "Cmcm", "property": "optical response and colour of a metal", "method": {"name": "r²SCAN", "program": "dft", "known_error": "In our tests on 21 metals, its reflectance near 633 nm missed the measured one by 4 percentage points in the median, but by 19 to 28 in copper, TiN and AuAl₂, and in an earlier test by 38 in VN."}, "notes": ["The spectrum is that of independent particles, without local fields or spin–orbit coupling. The free electrons' damping isn't calculated, but taken as 0.1 eV. The transitions between bands are smeared by 0.1 eV, and their lifetimes, which would smooth peaks and dips, are left out.", "A reflectance is a flat surface's at normal incidence, and the colour is that of its mirror reflection in daylight. They and ε are means over polarisations. The film is free-standing and has that mean ε, and the sunlight is AM1.5G. The sphere is far smaller than the wavelength, and a value for a range is a mean over photon energy. The dip is the lowest clear local minimum from 390 to 750 nm, and its place is only rough.", "r²SCAN misplaces the f levels of La, so the transitions from or to them are unreliable.", "The lowest plasmon is taken as the first energy at which ε₁ rises through zero with an ε₂ under 2, or under 5 if that zero is sharp. The strongest peak of energy loss can lie far higher. Over 8 eV ε₁ often grazes zero, so the plasmon can be many eV wide, and another zero could have counted. Its energy hasn't been tested against measurement."], "structure": {"cell": {"a": 4.345, "b": 10.132, "c": 8.444}, "sites": [["La", "4c", 0, 0.0635, 0.25], ["Pd", "4c", 0, 0.7807, 0.25], ["Cd", "8f", 0, 0.3537, 0.0492]], "relaxed_in": "r²SCAN", "starting_structure": "a calculated one from the Materials Project"}, "values": {"unscreened_plasma_energy_of_free_electrons_eV": 3.49, "least_unscreened_plasma_energy_over_polarisations_eV": 2.44, "polarisation_of_plasmon_and_onset": "along a", "lowest_plasmon_eV": 10.39, "interband_onset_eV": null, "reflectance_percent": {"450 nm": 53, "550 nm": 59, "633 nm": 55, "650 nm": 53}, "permittivity_at_633_nm": {"ε1": 3.5, "ε2": 24}, "dip_in_reflectance": {"wavelength_nm": 720, "reflectance_percent": 51}, "interband_ε2": {"0.5 eV": 46, "0.75 eV": 32, "1 eV": 27, "1.25 eV": 24, "1.5 eV": 22, "2 eV": 24, "3 eV": 11, "5 eV": 6.2}, "colour_CIELAB": {"L*": 81, "a*": -3, "b*": 4, "C*": 5}, "sunlight_absorbed_by_an_opaque_piece_percent": 43, "daylight_through_a_10_nm_film_percent": 21, "width_of_hyperbolic_range_eV": 0.0, "absorption_of_a_small_sphere_in_water_um2_per_um3": {"400 to 700 nm": 16, "700 to 1350 nm": 6.1}, "mean_interband_ε2_from_800_to_2500_nm": 28}, "ground_state": {"method": "r²SCAN", "program": "dft", "energy_above_hull_meV_per_atom": 0, "magnetic_order": "none"}, "notes_on_the_results": {"notes": ["The free electrons' plasma energy is 3.49 eV (4.4 along a, 2.4 along b and 3.4 along c). The plasmon is given for light polarised along a, where the crystal conducts best. That polarisation's ε₁ first rises through zero at 1.32 eV, but with an ε₂ of 21 that is too damped to count as a plasmon. The lowest zero that is sharp, or has little loss, is the plasmon at 10.39 eV.", "For light polarised along a, the ε₂ of the transitions between bands is already over 1 at 0.3 eV, the lowest energy that is looked at, so no onset is given. A clear window, in which it stays under 1 just above the plasmon, is looked for only where the plasmon lies under 5 eV.", "At 633 nm, by axis, ε is −3.9 + 24i along a, 7.8 + 31i along b and 6.6 + 17i along c. Depending on the polarisation, it reflects 60% along a, 57% along b and 47% along c, a contrast of 13 points.", "The absorption of a small sphere of it in water has no strong, clear peak between 0.5 and 5 eV, but rises to 77 μm² per μm³ by 5 eV. The sphere's plasmon needs ε₁ near −3.5 and a small ε₂.", "From 0.3 eV, the lowest energy that is looked at, to 1.35 eV, ε₁ is negative for one polarisation and positive for another, and that is the widest of several such stretches. But to count as hyperbolic it has to be larger in size than ε₂ in both, and no such range is 0.05 eV wide. Within that stretch it comes nearest at 0.51 eV, where ε is −67 + 59i along a, 18 + 49i along b and −26 + 53i along c."]}, "run_times": {"this_property": ["r²SCAN single point with independent-particle optics (8 atoms, 400 k-points, 87 empty bands): 30 min on 4 vCPUs (AMD EPYC)."]}}